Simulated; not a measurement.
{"step": "cyclo[CH(Si)CHCHCHCH]* → (Cp)* + Si*", "abbreviations": {"Cp": "cyclopentadienyl, C5H5"}, "face": "C54-TiSi₂(131)", "about": "Part of a network of reactions for the thermal atomic layer deposition of TiSi2 on itself. The slab was cut from the crystal at rev-vdW-DF2's lattice (a = 4.805, b = 8.267, c = 8.541 Å), and is 7.5 Å thick, with its lowest 50% of atoms held and Si and Ti outermost. In rev-vdW-DF2 its surface energy is 10% above that of the lowest face that was tried, (111), at chemical potentials midway between those of the film's equilibria with its two neighbouring solids. In rev-vdW-DF2's tests of this slab with Cl, CO and an adatom, a finer k-mesh than the energies' moved an energy of adsorption by up to 0.01 eV (0.8%), a wider cell (where the site was the same) by 0.008 eV (0.5%), and more held layers by 0.01 eV (0.7%), where the percentages are of those energies' mean size. By rev-vdW-DF2's static energies this ending would take up more Si even at the film's Si-poor limit, so a lone fragment here binds to a face that would probably be partly covered. The film is taken to be this form of the crystal, though it may grow in another, or be amorphous.", "method": "Plane-wave PAW DFT in our DFT code. rev-vdW-DF2 made the structures and vibrations, from starts that learned potentials proposed, and r²SCAN+rVV10, optB88-vdW and RPBE are single points on those structures. optB88-vdW is close kin to rev-vdW-DF2, so their agreement shows little, and RPBE has no dispersion, so it binds large fragments too weakly. A star marks what is adsorbed. Each fragment is alone in its cell on a clean face, where a film that grows is crowded and rough. Energies are electronic, with no zero-point energy unless they say so. The slab is Ti24Si48, with its lowest 36 atoms held, in a cell of 1.11 nm² by 25 Å, with a dipole correction. Its k-mesh is 2×2 shifted for structures and 3×3 shifted for energies, which are extrapolated from a Gaussian smearing of 0.2 eV. Each energy had a search for lower electronic states. rev-vdW-DF2's also tested for a magnet, and the other methods have spin only where it found one. Wavenumbers are with the slab held still, so by the reduced mass the stretch of a bond to one of its atoms is too low, by up to about half where that atom is much the lighter. Reactants and products are each at their lowest found, and apart, from runs that aren't among those timed here. Atoms count as bonded within 1.22 times the sum of their covalent radii plus 0.1 Å, and hollows of different stacking aren't told apart.", "search": "The learned potential PET-MAD began 18 scans and 40 guesses with the bonds half made, and refined the lowest, which it also tried at 24 other places. Another learned potential climbed from 32 copies of the lowest tops. DFT tried 2 of the lowest paths, and a lower one may exist. Moves between sites and conformers are taken to be faster than the step. One calculator jumped between all these structures, which is the likely cause of any warning on its trajectory's energy.", "known_errors": ["Against 15 barriers of small molecules on Ru, Rh, Ir and NiAl, derived from measurements (three are those of functionals that match molecular beams, one of them RPBE), the mean absolute error was 0.41 eV (46% of the mean size) in rev-vdW-DF2, 0.50 (55%) in r²SCAN+rVV10, 0.35 (39%) in optB88-vdW and 0.16 (18%) in RPBE. On average rev-vdW-DF2 put the 7 from the gas 0.56 eV (77%) too low, the 5 splittings on the surface 0.29 eV (31%) too low and the 3 recombinations 0.28 eV (22%) too high. In rev-vdW-DF2, 29 differences between them of over 0.2 eV (0.87 on average) were 58% off, and 86% had the right sign. So rev-vdW-DF2 missed our pass mark (0.2 eV and 25%, with differences under 50% off and 85% right in sign). RPBE met it. Trends between faces are barely tested. No measured case had a halogen, a precursor or a large ligand, or was on Mo or a silicide.", "A random 162 steps were searched again on PET-MAD alone, about three times as hard and from another seed. In rev-vdW-DF2 its top was over 0.1 eV lower (about 14% of a typical barrier) in 24, and that much higher in 11. Only 10 of the lower ones were converged saddles that lead to the products, and those were at most 0.5 eV lower.", "As a test of the program alone, VASP made r²SCAN+rVV10 single points on the same structures for 1099 steps of smaller fragments without spin. Its barriers differed from our DFT code's by a mean 0.004 eV (0.6% of their mean size), and by at most 0.03."], "outcome": "The top is a saddle that was converged on DFT's forces, with a negative curvature along its mode. DFT relaxations from its two sides gave the structures before and after it. Those could stop at 0.05 eV/Å, so either may be a shelf and no true minimum. The saddle's mode hardly changes the reacting Si–C distance, so it's mainly another motion, such as a turn, a slide or an approach to the slab.", "top_above_the_reactants_eV": {"rev-vdW-DF2": 0.1, "r²SCAN+rVV10": 0.14, "optB88-vdW": 0.12, "RPBE": 0.2, "range": "0.10 eV, 71% of their mean size (0.04 eV without RPBE)"}, "reaction_energy_eV": {"rev-vdW-DF2": -1.1, "r²SCAN+rVV10": -1.03, "optB88-vdW": -1.08, "RPBE": -0.96, "range": "0.14 eV, 13% of their mean size (0.07 eV without RPBE)", "signs": "agree"}, "rates": {"about": "By transition-state theory, at kT/h over the highest in free energy of the top and the two sides, with no tunnelling, diffusion or count of equivalent paths. Where two fragments meet, a constant is per site, and is to be multiplied by both coverages. The adsorbate's atoms vibrate harmonically on a rigid slab, with imaginary modes and those under 50 cm⁻¹ raised to that, which understates the entropy of what is loosely bound.", "°C": [200, 300, 400], "forward": {"rev-vdW-DF2_zero_point_change_to_the_top_eV": 0.0, "rev-vdW-DF2_prefactor_over_the_top_at_300_°C_per_s": "1.3e+12", "log10_rate_constant_per_s": {"rev-vdW-DF2": [11.0, 11.2, 11.4], "r²SCAN+rVV10": [10.6, 10.9, 11.1], "optB88-vdW": [10.9, 11.1, 11.2], "RPBE": [10.0, 10.4, 10.6], "range": [1.0, 0.8, 0.8], "range_without_RPBE": [0.4, 0.3, 0.3]}}, "backward": {"rev-vdW-DF2_zero_point_change_to_the_top_eV": -0.03, "rev-vdW-DF2_prefactor_over_the_top_at_300_°C_per_s": "2.2e+12", "log10_rate_constant_per_s": {"rev-vdW-DF2": [-0.1, 2.1, 3.6], "r²SCAN+rVV10": [0.2, 2.3, 3.8], "optB88-vdW": [-0.1, 2.1, 3.6], "RPBE": [0.3, 2.4, 3.9], "range": [0.4, 0.3, 0.3], "range_without_RPBE": [0.3, 0.2, 0.2]}}}, "in_rev-vdW-DF2": {"apart": {"cyclo[CH(Si)CHCHCHCH]*": "Si to 3 Si and 2 Ti; C to 1 Ti (×2)", "(Cp)*": "C to 1 Ti (×5)", "Si*": "Si to 3 Si and 2 Ti"}, "along_the_path": {"before": {"eV_against_the_top_on_the_structures_mesh": -0.1, "parting_Si1–C2_Å": 2.0, "bonded": "Si to 3 Si and 2 Ti; C to 1 Ti (×2)"}, "top": {"eV_against_the_top_on_the_structures_mesh": 0.0, "parting_Si1–C2_Å": 2.02, "bonded": "Si to 3 Si and 2 Ti; C to 1 Ti (×2)"}, "after": {"eV_against_the_top_on_the_structures_mesh": -0.46, "parting_Si1–C2_Å": 2.99, "bonded": "Si to 3 Si and 2 Ti; C to 1 Ti (×5)"}}, "at_the_top": {"bonds_to_the_slab_Å": {"Si1–Si(s)": [2.37, 2.43, 2.54], "Si1–Ti(s)": [2.68, 2.9], "C8–Ti(s)": [2.43], "C10–Ti(s)": [2.64]}, "own_bonds_Å": {"Si1–C2": 2.02, "C2–C4": 1.48, "C4–C6": 1.38, "C6–C8": 1.44, "C2–C10": 1.49, "C8–C10": 1.39}, "bader_charge_e": -0.4, "bader_charges_e": {"Si1": 0.24, "C2": -0.48, "C4": -0.06, "C6": -0.1, "C8": -0.16, "C10": -0.14}, "work_function_eV": {"clean": 4.38, "with_it": 3.98}, "d_band_centre_of_the_bonded_atoms_when_clean_eV": 0.95, "largest_move_of_a_slab_atom_Å": 0.21, "wavenumbers_cm-1": "38i 81 100 149 199 238 242 282 362 574 641 724 749 784 804 843 872 890 947 974 1032 1055 1083 1206 1261 1360 1390 1460 3002 3115 3120 3129 3137", "structure_Å": "Si1 0.00 0.00 1.11; C2 1.07 0.38 2.78; H3 0.52 -0.07 3.61; C4 1.29 1.84 2.82; H5 0.49 2.57 2.97; C6 2.62 2.13 2.57; H7 3.06 3.12 2.53; C8 3.34 0.89 2.42; H9 4.42 0.79 2.36; C10 2.42 -0.17 2.49; H11 2.66 -1.23 2.48; Si(s) 1.18 -1.05 -0.66; Si(s) -1.83 0.20 -0.64; Si(s) -0.09 2.10 -0.09; Ti(s) 2.54 0.98 0.12; Ti(s) -1.05 -2.17 -0.05"}}, "run_times": ["a search for a fragment's poses with the learned potential PET-MAD (83 atoms): 1,366 s on 16 vCPUs (Intel Xeon).", "a search for a step's saddles with the learned potential PET-MAD (83 atoms): 705 s on 16 vCPUs (Intel Xeon).", "rev-vdW-DF2 search for a saddle and its ends in our DFT code, with the learned potential PET-MAD choosing the steps, 2 runs (83 atoms): 406 to 2,425 s each on 16 vCPUs (Intel Xeon).", "rev-vdW-DF2 relaxation of a slab in our DFT code (72 atoms): 31 s on 16 vCPUs (AMD EPYC).", "rev-vdW-DF2 single point on a slab in our DFT code, with a search for lower electronic states, 3 runs (72 to 83 atoms): 14 to 428 s each on 16 vCPUs (AMD EPYC).", "r²SCAN+rVV10 single point on a slab in our DFT code, with a search for lower electronic states, 2 runs (72 to 83 atoms): 104 to 136 s each on 16 vCPUs (AMD EPYC).", "optB88-vdW single point on a slab in our DFT code, with a search for lower electronic states, 2 runs (72 to 83 atoms): 31 to 103 s each on 16 vCPUs (AMD EPYC, Intel Xeon).", "RPBE single point on a slab in our DFT code, with a search for lower electronic states, 2 runs (72 to 83 atoms): 40 to 148 s each on 16 vCPUs (Intel Xeon).", "searches for saddles and their ends with a learned potential, and not DFT (83 atoms): 8 s on one shared H100.", "rev-vdW-DF2 force constants of an adsorbate by finite differences in our DFT code, 2 runs (83 atoms): 408 to 687 s each on 16 vCPUs (AMD EPYC)."]}